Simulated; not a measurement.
{"formula": "Rb3NaAu2P2", "space_group": "Pm", "property": "effective masses", "method": {"name": "r²SCAN+rVV10 without spin–orbit coupling or phonons, as the bare bands' conductivity masses, averaged over each edge's carriers at 300 K", "program": "The DFT code and BoltzTraP2 26.3.1", "known_error": "In our tests against HSE06 with spin–orbit coupling, r²SCAN's mean masses were 8% off for the electrons of 12 semiconductors and 13% off for the holes of nine, which were mostly too light."}, "notes": ["A carrier's mass is the harmonic mean over directions.", "The distance to the next band is the least at one k-point, among the states within 0.1 eV of the edge.", "Spin–orbit coupling on its heavy atoms can change the masses markedly.", "Coordinates of k are in the reciprocal axes of the conventional cell."], "caution": "The crystal's structure or ground state is in some doubt; see the notes after the results.", "structure": {"cell": {"a": 6.268, "b": 6.107, "c": 6.187, "beta": 105.16}, "sites": [["Rb", "1a", 0, 0, 0], ["Rb", "1a", 0.3332, 0, 0.6475], ["Rb", "1b", 0.6435, 0.5, 0.9275], ["Na", "1b", 0.3402, 0.5, 0.3148], ["Au", "2c", 0.8066, 0.2481, 0.4559], ["P", "1a", 0.5537, 0, 0.2168], ["P", "1b", 0.0766, 0.5, 0.663]], "relaxed_in": "r²SCAN+rVV10", "starting_structure": "a calculated one from the Open Quantum Materials Database"}, "values": {"electron_mass_mₑ": 0.35, "electron_masses_by_direction_mₑ": {"along b": 0.17, "at 3° from [10−1]": 0.63, "at 2° from [101]": 0.83}, "electron_density_of_states_mass_mₑ": 0.43, "effective_density_of_conduction_states_at_300_K_per_cm3": 7.1e+18, "conduction_bottom_at": "Γ", "distance_to_the_next_conduction_band_eV": 0.64, "hole_mass_mₑ": 2.7, "hole_masses_by_direction_mₑ": {"along b": 1.9, "at 15° from [101]": 2.5, "at 16° from [10−1]": 5.5}, "hole_density_of_states_mass_mₑ": 4.0, "effective_density_of_valence_states_at_300_K_per_cm3": 2e+20, "valence_top_at": "zone-boundary point k = (0.5, 0, −0.5)", "distance_to_the_next_valence_band_eV": 0.54}, "ground_state": {"method": "r²SCAN+rVV10", "program": "dft", "energy_above_hull_meV_per_atom": 36, "magnetic_order": "none"}, "notes_on_the_results": {"notes": ["The remaining notes are on the crystal's structure and ground state.", "At its size, the gap in r²SCAN+rVV10 is typically 20 to 40% too narrow, by our tests, and can be under half the real one."]}, "run_times": {"this_property": ["r²SCAN+rVV10 single point with band energies, 5 runs (8 atoms, 36 k-points): from 8 s (bands at 75 k-points) to 25 s (bands at 320 k-points) on 16 vCPUs (Intel Xeon), summing to 85 s.", "r²SCAN+rVV10 single point with band energies (8 atoms, 36 k-points, bands at 32 k-points): 8 s on 4 vCPUs (AMD EPYC).", "BoltzTraP2, band interpolation and Boltzmann transport (8 atoms, 3 bands, 620 irreducible k-points): 25 s on 4 vCPUs (Intel Xeon).", "Together these used 25 vCPU-minutes."]}}